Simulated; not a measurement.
{"formula": "Y5Sc3", "space_group": "Cmmm", "property": "altermagnetism and spin splitting", "method": {"name": "r²SCAN", "program": "dft", "known_error": "Its classing of a given order agreed with a second analysis for all 137 antiferromagnets in our tests, so it is as sure as the calculated order and structure."}, "notes": ["The remaining notes are on the crystal's structure and ground state.", "r²SCAN can give a metal moments that are too large, or that the real one lacks, and can choose the wrong order."], "structure": {"cell": {"a": 9.49, "b": 10.187, "c": 5.077}, "sites": [["Y", "2a", 0, 0, 0], ["Y", "4e", 0.25, 0.25, 0], ["Y", "4h", 0.2568, 0, 0.5], ["Sc", "2b", 0.5, 0, 0], ["Sc", "4j", 0, 0.2545, 0.5]], "relaxed_in": "r²SCAN", "starting_structure": "a calculated one from the Alexandria database"}, "values": {"is_altermagnet": false, "largest_spin_moment_within_a_sphere_μB": 0.75}, "ground_state": {"method": "r²SCAN", "program": "dft", "energy_above_hull_meV_per_atom": 86, "magnetic_order": "antiferromagnetic"}, "notes_on_the_results": {"notes": ["In the calculated order, spins are parallel out to 3.63 Å, and opposed in all of the Sc1–Y1 pairs at 4.75 Å and in all of the Sc2–Sc2 pairs at 4.75 Å. An element's sites are numbered as they come in the structure. The real crystal's pattern can be another.", "It isn't an altermagnet, since a translation takes one spin's atoms to the other's, which makes the two spins' bands the same at every k-point. None of the orders that were searched is one."]}}